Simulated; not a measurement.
{"fragment": "F2", "formula": "F2", "face": "Al₃Ta(110)", "about": "Part of a network of reactions for the thermal atomic layer deposition of Al3Ta on itself. The slab was cut from the crystal at rev-vdW-DF2's lattice (a = 3.846, c = 8.550 Å), and is 8.1 Å thick, with its lowest 57% of atoms held and Al outermost. In rev-vdW-DF2 it had the lowest surface energy of 23 endings of 9 low-index faces that aren't polar, each in its smallest cell, at chemical potentials midway between those of the film's equilibria with its two neighbouring solids. In rev-vdW-DF2's tests of this slab with Cl, CO and an adatom, a finer k-mesh than the energies' moved an energy of adsorption by up to 0.01 eV (0.7%), a wider cell (where the site was the same) by 0.01 eV (0.6%), and more held layers by 0.04 eV (2.3%), where the percentages are of those energies' mean size.", "method": "Plane-wave PAW DFT. rev-vdW-DF2 made the structures and vibrations, from starts that learned potentials proposed, and r²SCAN+rVV10, optB88-vdW and RPBE are single points on those structures. optB88-vdW is close kin to rev-vdW-DF2, so their agreement shows little, and RPBE has no dispersion, so it binds large fragments too weakly. A star marks what is adsorbed. Each fragment is alone in its cell on a clean face, where a film that grows is crowded and rough. Energies are electronic, with no zero-point energy unless they say so. The slab is Al66Ta18, with its lowest 48 atoms held, in a cell of 1.40 nm² by 25 Å, with a dipole correction. Its k-mesh is 2×2 shifted for structures and 3×3 for energies, which are extrapolated from a Gaussian smearing of 0.2 eV. Each energy had a search for lower electronic states. rev-vdW-DF2's also tested for a magnet, and the other methods have spin only where it found one. Free molecules and solids were relaxed in rev-vdW-DF2 too, in cells and meshes of their own, and each method has one cutoff for them and the slab. Atoms count as bonded within 1.22 times the sum of their covalent radii plus 0.1 Å, and hollows of different stacking aren't told apart. Wavenumbers are with the slab held still, so by the reduced mass the stretch of a bond to one of its atoms is too low, by up to about half where that atom is much the lighter.", "search": "The learned potential PET-MAD relaxed 40 starts, which were made by docking it at random sites. Another learned potential relaxed 48 more starts. DFT relaxed 2 of the proposed structures.", "known_errors": ["Against 9 binding energies of H, O and small molecules on Ru, Rh and Ir, derived from measurements, the mean absolute error was 0.33 eV (29% of the mean size) in rev-vdW-DF2, 0.49 (43%) in r²SCAN+rVV10, 0.33 (29%) in optB88-vdW and 0.29 (25%) in RPBE. In rev-vdW-DF2, all of them were too strong. RPBE's error is mostly that of NH₃ and two alkanes, which it binds too weakly or not at all. In rev-vdW-DF2, 7 differences between them of over 0.2 eV (0.61 on average) were 25% off, and 100% had the right sign. So rev-vdW-DF2 missed our pass mark (0.2 eV and 25%, with differences under 50% off and 85% right in sign). Trends between faces are barely tested. No measured case had a halogen, a precursor or a large ligand, or was on Mo or a compound.", "A random 75 early fragments were searched again, about three times as hard and from another seed. In rev-vdW-DF2 that found a state over 0.1 eV lower (3% of a mean formation energy) in 6 of them, by at most 0.8 eV. The larger ones among them had had about 50 to 65 starts on PET-MAD, where later ones have 112."], "first_starts_that_became_something_else_on_PET-MAD": {"2 F*": 40}, "outcome": "No minimum was found in which it stays whole. In rev-vdW-DF2 the lowest of its starts relaxed to 2 F*.", "run_times": ["a search for a fragment's poses with the learned potential PET-MAD (86 atoms): 129 s on 16 vCPUs (AMD EPYC).", "relaxations with a learned potential, and not DFT (86 atoms): 9 s on one shared H100.", "rev-vdW-DF2 relaxation of a slab, 3 runs (84 to 86 atoms): 35 to 174 s each on 16 vCPUs (AMD EPYC).", "rev-vdW-DF2 single point on a slab, with a search for lower electronic states, 2 runs (84 atoms): 18 to 240 s each on 16 vCPUs (AMD EPYC).", "r²SCAN+rVV10 single point on a slab, with a search for lower electronic states (84 atoms): 126 s on 16 vCPUs (AMD EPYC).", "optB88-vdW single point on a slab, with a search for lower electronic states (84 atoms): 29 s on 16 vCPUs (AMD EPYC).", "RPBE single point on a slab, with a search for lower electronic states (84 atoms): 28 s on 16 vCPUs (AMD EPYC)."]}